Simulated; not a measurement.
{"formula": "FeV2O6", "space_group": "C2/m", "property": "refractive index and optical absorption", "method": {"name": "r²SCAN+U by independent particles, moved to HSE06's gap, without excitons, local fields, phonons or spin–orbit coupling", "program": "dft", "known_error": "We have no test on magnets, and in our tests on 54 other crystals with direct gaps over 1.2 eV, it missed the refractive index measured below the gap by 3% on average."}, "notes": ["In a magnet one shift for all transitions is crude, and those within an ion's own shell, which colour many such crystals, are missing.", "The onsets share the error of HSE06's gap. In our tests on 44 magnetic insulators of 3d metals, HSE06 missed the measured gap, mostly an edge of absorption, by 0.7 eV on average, and was usually too wide.", "The remaining notes are on the crystal's structure and ground state.", "In our tests on oxides, the gap in r²SCAN with a U missed measured ones by 0.5 eV on average, and was about as often too wide as too narrow.", "r²SCAN+U can choose the wrong magnetic order, or give one to a crystal that really has none."], "caution": "Some of these results are doubtful; see the notes after them.", "structure": {"cell": {"a": 9.301, "b": 3.493, "c": 6.697, "beta": 110.47}, "sites": [["Fe", "2a", 0, 0, 0], ["V", "4i", 0.1972, 0, 0.6591], ["O", "4i", 0.0396, 0, 0.7254], ["O", "4i", 0.305, 0, 0.4328], ["O", "4i", 0.3466, 0, 0.886]], "relaxed_in": "r²SCAN+U (U = 2.5 eV on Fe and 1 eV on V)", "starting_structure": "a calculated one from the Open Quantum Materials Database"}, "values": {"refractive_index_at_long_wavelengths": 2.42, "electronic_permittivity": 5.85, "refractive_index_at_589_nm": 2.64, "refractive_index_at_589_nm_by_polarisation": {"along c": 2.5, "along b": 2.57, "perpendicular to the bc plane": 2.84}, "birefringence_at_long_wavelengths": 0.244, "birefringence_at_589_nm": 0.341, "abbe_number": null, "onset_of_direct_absorption_at_1_per_μm_eV": 2.17, "onset_above_band_gap_eV": 0.19, "onset_of_direct_absorption_at_10_per_μm_eV": 3.45, "direct_absorption_at_589_nm_per_μm": 0.73, "efficiency_of_an_ideal_solar_cell_0.5_μm_thick_by_direct_absorption_percent": 16.8}, "ground_state": {"method": "r²SCAN+U", "program": "dft", "energy_above_hull_meV_per_atom": 13, "magnetic_order": "antiferromagnetic", "kind_of_order_is_decided_in_this_method": false}, "notes_on_the_results": {"notes": ["Every transition is moved up by 0.58 eV, which makes the least direct gap 2.01 eV, as in HSE06. That is also its band gap, to within 0.02 eV.", "The transition across r²SCAN+U's least direct gap is forbidden or nearly so: its Kane energy 2|p|²/m is under 0.01 eV. No transition at that point up to 3.0 eV higher has a mean Kane energy of 1 eV.", "Some polarisation reaches 1 per μm at 2.08 eV, and at 2.92 eV all of them do, a spread of 0.84 eV. The first polarisation lies along b and the last along b, 0° apart. In between, the strongest absorption falls back to 1.1 per μm, at 2.79 eV.", "Up to 9 eV, the mean ε₂, smoothed by 0.1 eV, has peaks of 0.58 at 2.5 eV, 8.1 at 4.7 eV, 6.5 at 6.6 eV and 6.2 at 7.6 eV.", "Light of 589 nm lies above the direct gap, so the index there is the real part of a complex one, which we haven't tested and which can change fast with the wavelength. The mean index rises by 0.1071 from 656 to 486 nm, for an Abbe number of 15.3, which doesn't count, since the crystal absorbs at or near those wavelengths.", "Sunlight (AM1.5G) offers 14.9 mA/cm² above the band gap of 1.99 eV, of which a film 500 nm thick on a mirror, with no reflection at its front, absorbs 10.9. With only the radiative loss of a perfect absorber with that gap, a film's efficiency would be 16.8%.", "The remaining notes are on the crystal's structure and ground state.", "The magnetic order is undecided, since the lowest states are too close to rank with confidence."]}, "run_times": {"this_property": ["HSE06 single point with band energies (18 atoms, 54 k-points, bands at 9 k-points, spin-polarised): 40 s on 16 vCPUs (AMD EPYC).", "r²SCAN+U single point with independent-particle optics (18 atoms, 242 k-points, 156 bands, k·p interpolation between the k-points, spin-polarised): 62 s on 16 vCPUs (AMD EPYC).", "r²SCAN+U single point with independent-particle optics (18 atoms, 242 k-points, 1 k-point for the optics, 53 empty bands, spin-polarised): 43 s on 16 vCPUs (AMD EPYC).", "Together these used 39 vCPU-minutes."]}}